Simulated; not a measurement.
{"formula": "PdZn", "space_group": "P4/mmm", "property": "Raman spectrum", "method": {"name": "harmonic modes at Γ, from force constants by perturbation theory in r²SCAN", "program": "The DFT code, with our own scripts for the modes and their symmetries", "known_error": "In our tests on 8 metals, half of 23 measured Raman lines were met within 2.1%, but three were 13 to 15% off."}, "notes": ["The k-points can move a metal's low modes far: in our tests a denser mesh raised one by half in one metal, and made a large imaginary one real in another."], "structure": {"cell": {"a": 2.885, "c": 3.346}, "sites": [["Pd", "1a", 0, 0, 0], ["Zn", "1d", 0.5, 0.5, 0.5]], "relaxed_in": "r²SCAN", "starting_structure": "a measured one from the Crystallography Open Database"}, "values": {"lines_allowed_by_symmetry": 0, "strongest_line_cm-1": null, "strongest_line_percent_of_area": null, "strongest_line_efficiency_1e-9_per_cm_per_sr": 0, "total_efficiency_1e-9_per_cm_per_sr": 0, "lines": [], "optical_modes_by_where_symmetry_allows_them": {"infrared": "A2u + Eu"}}, "ground_state": {"method": "r²SCAN", "program": "dft", "energy_above_hull_meV_per_atom": 0, "magnetic_order": "none"}, "notes_on_the_results": {"notes": ["There is no first-order Raman line. Weaker scattering by pairs of phonons isn't calculated.", "A separate calculation of its harmonic spectrum, by frozen waves, found no imaginary mode at its own wavevectors."]}, "run_times": {"this_property": ["r²SCAN DFPT Γ-point phonons with their ground state (2 atoms, 7,220 k-points): 1.7 min on 16 vCPUs (AMD EPYC)."]}}